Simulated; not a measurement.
{"series": "Ions by the loss of F from SiHₙFCl, in the gas", "what_changes": "the number of H ligands, n", "about": "These values are gathered from the members' own records, and the series may have further members that aren't given here. A pair of members is compared in the methods that have both. The methods disagree on it if two put it in opposite orders, each by more than any stated margin, and it's otherwise too close to tell if one is within that margin. Signs are counted likewise. A percentage is null where the mean size is within the margin. Agreement between methods doesn't show that they're right.", "quantities": [{"quantity": "the threshold at 0 K of dissociative attachment, with the electron on what is lost, in eV", "methods_and_checks": ["A threshold is the least energy that an electron has to bring for the parts at rest, with no barrier or resonance calculated, and a negative one means that the step gives out energy. Single points in PySCF, in a triple-zeta basis with diffuse functions (quadruple zeta for CCSD(T)), on ωB97X-D3(BJ) structures, with a shared spin–orbit shift and, unless the value is vertical, zero-point energy. A member may never have been made. Each ion has the lowest form that any start reached. Other isomers weren't searched for, and may lie lower. Thresholds of attachment aren't checked against measurements."], "members": [{"member": "e⁻ + SiFCl → SiCl + F⁻", "ωB97M-V": 3.07, "PBE0-D3(BJ)": 2.91, "r²SCAN-D4": 2.96, "B2GP-PLYP-D3(BJ)": 2.92, "CCSD(T)": 3.0}, {"member": "e⁻ + SiHFCl → SiHCl + F⁻", "ωB97M-V": 1.64, "PBE0-D3(BJ)": 1.92, "r²SCAN-D4": 2.11, "B2GP-PLYP-D3(BJ)": 1.8, "CCSD(T)": 1.76}, {"member": "e⁻ + SiH2FCl → SiH2Cl + F⁻", "ωB97M-V": 3.27, "PBE0-D3(BJ)": 3.1, "r²SCAN-D4": 3.13, "B2GP-PLYP-D3(BJ)": 3.19, "CCSD(T)": 3.28}], "agreement": {"margin": 0.05, "all methods": {"on_each_member's_sign": {"agree": 3, "disagree": 0}, "on_each_pair's_order": {"agree": 3, "disagree": 0}}, "PBE0-D3(BJ) against ωB97M-V": {"on_each_member's_sign": {"agree": 3, "disagree": 0}, "on_each_pair's_order": {"agree": 3, "disagree": 0}, "mean_difference": -0.0167, "mean_absolute_difference_as_percent_of_the_mean_size": 7.6, "mean_absolute_difference_in_changes_between_members_as_percent_of_their_mean_size": 27.6}, "r²SCAN-D4 against ωB97M-V": {"on_each_member's_sign": {"agree": 3, "disagree": 0}, "on_each_pair's_order": {"agree": 3, "disagree": 0}, "mean_difference": 0.0733, "mean_absolute_difference_as_percent_of_the_mean_size": 9.0, "mean_absolute_difference_in_changes_between_members_as_percent_of_their_mean_size": 37.4}, "B2GP-PLYP-D3(BJ) against ωB97M-V": {"on_each_member's_sign": {"agree": 3, "disagree": 0}, "on_each_pair's_order": {"agree": 3, "disagree": 0}, "mean_difference": -0.0233, "mean_absolute_difference_as_percent_of_the_mean_size": 4.9, "mean_absolute_difference_in_changes_between_members_as_percent_of_their_mean_size": 19.0}, "CCSD(T) against ωB97M-V": {"on_each_member's_sign": {"agree": 3, "disagree": 0}, "on_each_pair's_order": {"agree": 3, "disagree": 0}, "mean_difference": 0.02, "mean_absolute_difference_as_percent_of_the_mean_size": 2.5, "mean_absolute_difference_in_changes_between_members_as_percent_of_their_mean_size": 11.7}}}, {"quantity": "the threshold at 0 K of dissociative ionisation, in eV", "methods_and_checks": ["A threshold is the least energy that an electron has to bring for the parts at rest, with no barrier or resonance calculated, and a negative one means that the step gives out energy. Single points in PySCF, in a triple-zeta basis with diffuse functions (quadruple zeta for CCSD(T)), on ωB97X-D3(BJ) structures, with a shared spin–orbit shift and, unless the value is vertical, zero-point energy. A member may never have been made. Each ion has the lowest form that any start reached. Other isomers weren't searched for, and may lie lower. The check that follows covers only the members that are marked as within it. On 16 measured thresholds of dissociative ionisation (of halomethanes, three hydrides and three carbonyls), ωB97M-V is off by a mean of 0.25 eV (2.1%), which passes the limit of 3% that was set beforehand, as do its trends."], "members": [{"member": "e⁻ + SiFCl → SiCl⁺ + F + 2 e⁻", "ωB97M-V": 13.53, "PBE0-D3(BJ)": 13.57, "r²SCAN-D4": 13.73, "B2GP-PLYP-D3(BJ)": 13.55, "CCSD(T)": 13.64}, {"member": "e⁻ + SiHFCl → SiHCl⁺ + F + 2 e⁻", "ωB97M-V": 14.11, "PBE0-D3(BJ)": 14.14, "r²SCAN-D4": 14.28, "B2GP-PLYP-D3(BJ)": 14.16, "CCSD(T)": 14.27}, {"member": "e⁻ + SiH2FCl → SiH2Cl⁺ + F + 2 e⁻", "ωB97M-V": 14.36, "PBE0-D3(BJ)": 14.3, "r²SCAN-D4": 14.46, "B2GP-PLYP-D3(BJ)": 14.36, "CCSD(T)": 14.48}], "agreement": {"margin": 0.05, "all methods": {"on_each_member's_sign": {"agree": 3, "disagree": 0}, "on_each_pair's_order": {"agree": 3, "disagree": 0}}, "PBE0-D3(BJ) against ωB97M-V": {"on_each_member's_sign": {"agree": 3, "disagree": 0}, "on_each_pair's_order": {"agree": 3, "disagree": 0}, "mean_difference": 0.00333, "mean_absolute_difference_as_percent_of_the_mean_size": 0.3, "mean_absolute_difference_in_changes_between_members_as_percent_of_their_mean_size": 12.0}, "r²SCAN-D4 against ωB97M-V": {"on_each_member's_sign": {"agree": 3, "disagree": 0}, "on_each_pair's_order": {"agree": 3, "disagree": 0}, "mean_difference": 0.157, "mean_absolute_difference_as_percent_of_the_mean_size": 1.1, "mean_absolute_difference_in_changes_between_members_as_percent_of_their_mean_size": 12.0}, "B2GP-PLYP-D3(BJ) against ωB97M-V": {"on_each_member's_sign": {"agree": 3, "disagree": 0}, "on_each_pair's_order": {"agree": 3, "disagree": 0}, "mean_difference": 0.0233, "mean_absolute_difference_as_percent_of_the_mean_size": 0.2, "mean_absolute_difference_in_changes_between_members_as_percent_of_their_mean_size": 6.0}, "CCSD(T) against ωB97M-V": {"on_each_member's_sign": {"agree": 3, "disagree": 0}, "on_each_pair's_order": {"agree": 3, "disagree": 0}, "mean_difference": 0.13, "mean_absolute_difference_as_percent_of_the_mean_size": 0.9, "mean_absolute_difference_in_changes_between_members_as_percent_of_their_mean_size": 6.0}}}, {"quantity": "the threshold at 0 K of dissociative attachment, with the electron on what remains, in eV", "methods_and_checks": ["A threshold is the least energy that an electron has to bring for the parts at rest, with no barrier or resonance calculated, and a negative one means that the step gives out energy. Single points in PySCF, in a triple-zeta basis with diffuse functions (quadruple zeta for CCSD(T)), on ωB97X-D3(BJ) structures, with a shared spin–orbit shift and, unless the value is vertical, zero-point energy. A member may never have been made. Each ion has the lowest form that any start reached. Other isomers weren't searched for, and may lie lower. Thresholds of attachment aren't checked against measurements."], "members": [{"member": "e⁻ + SiFCl → SiCl⁻ + F", "ωB97M-V": 5.3, "PBE0-D3(BJ)": 4.83, "r²SCAN-D4": 4.88, "B2GP-PLYP-D3(BJ)": 5.11, "CCSD(T)": 5.11}, {"member": "e⁻ + SiHFCl → SiHCl⁻ + F", "ωB97M-V": 3.93, "PBE0-D3(BJ)": 3.85, "r²SCAN-D4": 4.02, "B2GP-PLYP-D3(BJ)": 4.03, "CCSD(T)": 3.97}, {"member": "e⁻ + SiH2FCl → SiH2Cl⁻ + F", "ωB97M-V": 4.68, "PBE0-D3(BJ)": 4.57, "r²SCAN-D4": 4.73, "B2GP-PLYP-D3(BJ)": 4.8, "CCSD(T)": 4.78}], "agreement": {"margin": 0.05, "all methods": {"on_each_member's_sign": {"agree": 3, "disagree": 0}, "on_each_pair's_order": {"agree": 3, "disagree": 0}}, "PBE0-D3(BJ) against ωB97M-V": {"on_each_member's_sign": {"agree": 3, "disagree": 0}, "on_each_pair's_order": {"agree": 3, "disagree": 0}, "mean_difference": -0.22, "mean_absolute_difference_as_percent_of_the_mean_size": 4.7, "mean_absolute_difference_in_changes_between_members_as_percent_of_their_mean_size": 28.5}, "r²SCAN-D4 against ωB97M-V": {"on_each_member's_sign": {"agree": 3, "disagree": 0}, "on_each_pair's_order": {"agree": 3, "disagree": 0}, "mean_difference": -0.0933, "mean_absolute_difference_as_percent_of_the_mean_size": 4.0, "mean_absolute_difference_in_changes_between_members_as_percent_of_their_mean_size": 37.2}, "B2GP-PLYP-D3(BJ) against ωB97M-V": {"on_each_member's_sign": {"agree": 3, "disagree": 0}, "on_each_pair's_order": {"agree": 3, "disagree": 0}, "mean_difference": 0.01, "mean_absolute_difference_as_percent_of_the_mean_size": 2.9, "mean_absolute_difference_in_changes_between_members_as_percent_of_their_mean_size": 22.6}, "CCSD(T) against ωB97M-V": {"on_each_member's_sign": {"agree": 3, "disagree": 0}, "on_each_pair's_order": {"agree": 3, "disagree": 0}, "mean_difference": -0.0167, "mean_absolute_difference_as_percent_of_the_mean_size": 2.4, "mean_absolute_difference_in_changes_between_members_as_percent_of_their_mean_size": 21.2}}}]}